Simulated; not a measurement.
{"formula": "PdF3", "space_group": "P321", "property": "lattice thermal conductivity", "of": {"temperature_K": 600}, "method": {"name": "the phonons' Boltzmann equation with three-phonon, four-phonon and isotope scattering but none by electrons or spins, and wave-like tunnelling between branches, on forces from r²SCAN", "program": "The DFT code, phono3py 4.13 and FourPhonon 1.3, with our own scripts for the force constants", "known_error": "In our tests near 300 K, some in PBEsol, crystals that were too anharmonic for this method or had imaginary modes came out at 0.3 to 4 times the measured value."}, "notes": ["An element's sites are numbered in the order in which the structure lists them.", "The supercells' electrons are smeared by 0.2 eV, which weakens any anomaly that comes from the Fermi surface.", "Wavevectors q are in the reciprocal axes of the conventional cell.", "The remaining notes are on the crystal's structure and ground state.", "A real form can lie above another if it is made at high pressure or temperature. DFT can also misrank two forms, as r²SCAN puts rutile above anatase, and hcp Co above bcc.", "Without a U, r²SCAN can turn an insulating oxide or halide with moments into a metal.", "r²SCAN can give a metal moments that are too large, or that the real one lacks, and can choose the wrong order."], "caution": "Some of these results are doubtful; see the notes after them.", "structure": {"cell": {"a": 5.213, "c": 7.256}, "sites": [["Pd", "1a", 0, 0, 0], ["Pd", "2d", "1/3", "2/3", 0.3424], ["F", "3f", 0.6252, 0, 0.5], ["F", "6g", 0.0641, 0.3406, 0.1847]], "relaxed_in": "r²SCAN", "starting_structure": "a calculated one from the Materials Project"}, "values": {"conductivity_W_per_m_K": null}, "ground_state": {"method": "r²SCAN", "program": "dft", "energy_above_hull_meV_per_atom": 69, "magnetic_order": "ferrimagnetic"}, "notes_on_the_results": {"notes": ["The conductivity isn't settled, since in displacements as large as thermal motion's at 600 K the cubic forces are 30.6% of the harmonic ones, and we trust force constants of the lattice at rest only up to 30%. The fitted force constants give no imaginary phonon.", "Its phonons' widths are on average 16.1% of their frequencies, counting none as over 100%, where we trust this perturbation theory only up to 8%. The solution itself came to 1.29 W/(m K), as a mean over directions. That and the figures below may be far off, and count as no values. In our tests, crystals that were too anharmonic mostly came out at 0.4 to 0.9 times their measured conductivities, but CuI at 4 times. The force constants were fitted to the forces in 118 randomly displaced supercells, without the long-range forces of Born charges, which need a gap.", "By direction, the solution came to 1.07 W/(m K) in the plane of a and b, and 1.73 along c.", "The forces are those of the ferrimagnetic state that was calculated, at 0 K. Heat that the spins carry is left out, and so is their scattering of phonons. That scattering would lower the lattice's part, above all where the spins are disordered. In r²SCAN the crystal has no gap, or one of under 0.1 eV. Heat that electrons carry, which is most of a good metal's, is left out, and so is their scattering of phonons. In our test, InAs, InSb and black phosphorus, whose calculated gaps are under 0.1 eV, came within 13% of their measured conductivities. Cu, TiC and θ-TaN came within 15% of the lattice's part in published calculations that have that scattering, but W was 4 times as high. Al was about 2 to 3.5 times as high as published even without it. TiN, HfN, TaC and NbC, which were checked for their high values, were 4 to 9 times as high as published lattice parts.", "The heat capacity is 2.79 MJ/(m³ K). In displacements as large as classical thermal motion's, the cubic forces are 31% of the harmonic ones. The strongest bonds set that figure, which says little of a loosely held atom. Over all the modes, most of which carry little heat, the phonons' widths are on average 16.1% of their frequencies. Four-phonon collisions make 25% of the scattering of those that carry the heat.", "Half of the heat is carried by phonons below 42 cm⁻¹, and nine tenths below 143, in a spectrum that reaches 562 and whose widest gap runs from 401 to 460. Half is carried by free paths of over 4.4 nm, in modes that hold 1.0% of the heat capacity. Half is carried by phonons that are faster than 2.1 km/s, and half by those that live longer than 1.8 ps. These medians follow whichever modes still carry the heat, so more scattering can raise them.", "By frequency, in steps of 25 cm⁻¹ from zero, the shares of the heat are 21, 37, 19, 7, 3, 3, 2, 1 and 1%, with 5% above 225. By branch, counted from the lowest at each wavevector, the first 6 carry 28, 30, 20, 5, 2 and 1%, and the other 30 together 14%.", "These are the 8 modes with the largest shares of the heat on this mesh of 847 wavevectors, each with its number of equivalent wavevectors, its frequency, speed and lifetime, and their joint share: branch 1 at q = (1/11, 0, 0), ×6, 13 cm⁻¹, 2.9 km/s, 10 ps, 4.3%; branch 2 at q = (1/11, 0, 0), ×6, 15 cm⁻¹, 2.7 km/s, 11 ps, 3.9%; branch 3 at q = (0, 0, 1/7), ×2, 29 cm⁻¹, 4.3 km/s, 10 ps, 3.4%; branch 2 at q = (0, 1/11, 1/7), ×6, 19 cm⁻¹, 2.9 km/s, 9.0 ps, 3.1%; branch 3 at q = (1/11, 0, 0), ×6, 21 cm⁻¹, 4.0 km/s, 3.1 ps, 2.4%; branch 3 at q = (1/11, 0, 1/7), ×6, 36 cm⁻¹, 4.0 km/s, 3.5 ps, 2.4%; branch 2 at q = (1/11, 1/11, 1/7), ×12, 28 cm⁻¹, 2.7 km/s, 4.5 ps, 2.3%; branch 1 at q = (1/11, 1/11, 1/7), ×12, 23 cm⁻¹, 2.3 km/s, 4.6 ps, 1.7%. The modes nearest Γ also stand for the longer waves that the mesh misses, so their shares, and those of the lowest frequencies, depend on the mesh. The four-phonon rates are sampled at random, so the lifetime and share of a mode that is scattered mostly that way can be far off.", "It would be 18% higher without four-phonon scattering, the same with one isotope of each element, and the same by relaxation times, which treat every collision as resisting the flow. Tunnelling between modes gives 52% of it, or 0.67 W/(m K), which is left out of the shares of the heat above. Our own correction for the longest sound waves, which phono3py's mesh samples poorly, gives 5% of the conductivity. In grains of 100 nm, whose walls scatter every phonon, it is 1.24 W/(m K), or 96% as much. Of the heat in those grains, tunnelling aside, half is carried below 45 cm⁻¹ and nine tenths below 150, and the lowest three branches carry 76%. With the bulk crystal's tunnelling, the conductivity within such a grain is 1.04 W/(m K) along a, 1.04 along b and 1.64 along c. Tunnelling isn't calculated again for the mean values without four-phonon scattering, with one isotope of each element and in grains, but is held at 0.67 W/(m K).", "By the fitted force constants, the lowest optical mode at Γ is 90 cm⁻¹, with 79% of its kinetic energy on F (74% on F2) and 21% on Pd (14% on Pd2); and the lowest mode of the waves that double the cell, at A, is 31 cm⁻¹, with 64% of its kinetic energy on F (57% on F2) and 36% on Pd (21% on Pd1 and 15% on Pd2). Under 40 cm⁻¹ the fit can be off by tens of cm⁻¹, and can hide a weak instability.", "At 600 K its phonons are strongly damped. Heat then also shifts their frequencies, which is left out, and can change the value by a third or more.", "A separate calculation of its harmonic spectrum, by frozen waves, found no imaginary mode at its own wavevectors.", "The remaining notes are on the crystal's structure and ground state.", "The crystal lies 69 meV per atom above another structure of this formula, one from our own calculations in space group R-3.", "The Pd ions lie on a symmetry axis and, by a rough count from the net moment, may have their d level partly filled. Uniform strains that split it led to no clearly lower state, but no run started from a Jahn–Teller distortion that alternates from ion to ion. So r²SCAN could have missed a gap that needs such a distortion, or an order of the orbitals or charges."]}, "run_times": {"this_property": ["Drawing of randomly displaced supercells: 2 s on 4 vCPUs (AMD EPYC).", "r²SCAN single point, 122 runs (spin-polarised): from 29 s (36 atoms, 3×3×3 k-mesh) to 3.2 min (60 atoms, 30 k-points) on 16 vCPUs, summing to 2.3 h.", "phono3py and FourPhonon, phonon Boltzmann transport with three-phonon scattering and randomly sampled four-phonon processes, after a fit of force constants to given forces (12 atoms, 847 three-phonon q-points): 5.6 min on 16 vCPUs (AMD EPYC).", "Together these used 39 vCPU-hours."]}}